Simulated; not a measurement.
{"formula": "Sr6GaN5", "space_group": "P6_3/mcm", "property": "Seebeck coefficient against doping and temperature", "of": {"carriers": "holes"}, "method": {"name": "Boltzmann equation at a constant relaxation time, on HSE06's bands with spin–orbit coupling, as our own script fitted them to its levels and r²SCAN's", "program": "The DFT code and BoltzTraP2 26.3.1", "known_error": "In our tests on 16 doped crystals with gaps under 1 eV in r²SCAN, it missed 66 measured coefficients by 20 μV/K in the median, and nine in ten by under 70. Our checks add no k-points between the lines that a note describes, so a value can occasionally be off by several times what they show, above all where many bands cross near an edge, as in a supercell."}, "notes": ["Each mass is that of one parabolic band with as many holes and the same conductivity or Seebeck coefficient. Those are of the holes alone, and count the undoped crystal's own among them.", "The values without an axis are for grains of all orientations side by side.", "While one sign of carrier conducts, the coefficient depends on how the relaxation time changes with energy, and not on its length. The second set of values has scattering in proportion to the density of states, which in doped crystals missed measurements by more, nearly always falling short, and sometimes had the wrong sign.", "Doping only moves the Fermi level in the static crystal's bands, which is crude at 10²¹ per cm³. Phonon drag and polarons are left out, and whether the crystal can be so doped or so heated isn't calculated."], "caution": "Some of these results are doubtful; see the notes after them.", "structure": {"cell": {"a": 6.671, "c": 12.989}, "sites": [["Sr", "12k", 0.4077, 0, 0.1241], ["Ga", "2a", 0, 0, 0.25], ["N", "4d", "1/3", "2/3", 0], ["N", "6g", 0.7161, 0, 0.25]], "relaxed_in": "r²SCAN", "starting_structure": "a measured one from the Crystallography Open Database"}, "values": {"net_doping_per_cm3": [1e+18, 1e+19, 1e+20, 1e+21], "seebeck_coefficient_microvolt_per_K": {"300 K": [618, 421, 231, 83], "600 K": [731, 533, 337, 157], "900 K": [408, 597, 405, 216]}, "seebeck_coefficient_with_scattering_by_density_of_states_microvolt_per_K": {"300 K": [550, 352, 163, 2], "600 K": [653, 456, 260, 73], "900 K": [-674, 394, 325, 134]}, "seebeck_coefficient_by_axis_microvolt_per_K": {"a": {"300 K": [617, 419, 230, 80], "600 K": [726, 528, 331, 149], "900 K": [422, 588, 395, 205]}, "c": {"300 K": [621, 424, 234, 88], "600 K": [744, 546, 350, 175], "900 K": [382, 616, 424, null]}}, "conductivity_over_relaxation_time_1e18_per_ohm_m_s": {"300 K": [0.0089, 0.089, 0.84, 5.7], "600 K": [0.0046, 0.046, 0.45, 3.5], "900 K": [0.0036, 0.027, 0.27, 2.3]}, "conductivity_over_relaxation_time_by_axis_1e18_per_ohm_m_s": {"a": {"300 K": [0.0095, 0.094, 0.9, 6.0], "600 K": [0.0048, 0.048, 0.46, 3.5], "900 K": [0.0035, 0.027, 0.27, 2.3]}, "c": {"300 K": [0.0078, 0.077, 0.74, 5.0], "600 K": [0.0043, 0.043, 0.41, 3.3], "900 K": [0.0037, 0.027, 0.27, null]}}, "undoped_seebeck_coefficient_microvolt_per_K": {"600 K": -897, "900 K": -632}, "undoped_seebeck_coefficient_with_scattering_by_density_of_states_microvolt_per_K": {"600 K": -976, "900 K": -635}, "undoped_seebeck_coefficient_by_axis_microvolt_per_K": {"a": {"600 K": -883, "900 K": -625}, "c": {"600 K": -921, "900 K": -642}}, "undoped_conductivity_over_relaxation_time_1e18_per_ohm_m_s": {"600 K": 8.9e-05, "900 K": 0.008}, "undoped_conductivity_over_relaxation_time_by_axis_1e18_per_ohm_m_s": {"a": {"600 K": 8.4e-05, "900 K": 0.0075}, "c": {"600 K": 9.8e-05, "900 K": 0.009}}, "undoped_carriers_of_each_sign_per_cm3": {"600 K": 1100000000000000.0, "900 K": 1.1e+17}, "fermi_level_below_the_valence_band_top_eV": {"300 K": [-0.12, -0.06, 0.0, 0.1], "600 K": [-0.33, -0.21, -0.09, 0.05], "900 K": [-0.56, -0.39, -0.21, -0.02]}, "conductivity_mass_in_electron_masses": {"300 K": [3.2, 3.2, 3.3, 5.0], "600 K": [6.1, 6.1, 6.3, 8.1], "900 K": [10, 10, 11, 12]}, "seebeck_mass_in_electron_masses": {"300 K": [2.6, 2.6, 2.7, 2.9], "600 K": [3.2, 3.2, 3.2, 3.3], "900 K": [3.6, 3.6, 3.6, 3.7]}, "highest_power_factor_over_relaxation_time_1e10_W_per_m_K2_s": {"300 K": 5.3, "600 K": 8.7, "900 K": 11}, "doping_at_that_power_factor_per_cm3": {"300 K": 3e+20, "600 K": 7e+20, "900 K": 1e+21}, "seebeck_coefficient_at_that_power_factor_microvolt_per_K": {"300 K": 154, "600 K": 179, "900 K": 216}, "gap_of_these_bands_eV": 1.17}, "ground_state": {"method": "r²SCAN", "program": "dft", "energy_above_hull_meV_per_atom": 0, "magnetic_order": "none"}, "notes_on_the_results": {"notes": ["The bands are r²SCAN's, corrected by a fit to HSE06's own levels at 36 k-points. Near the edges the fit misses a point that is left out of it by about 6 meV, on average.", "The bands have a gap of 1.17 eV, against a gap of 0.53 eV in r²SCAN with spin–orbit coupling.", "The sums count the calculated bands' states within 1.2 eV of the band edges, with BoltzTraP2's limit on the Fermi function's argument (fd._FD_XMAX) set to 60. For the second set, our script finds the mean squared velocity at each energy in bins of 0.005 meV, on up to eight randomly shifted k-meshes.", "BoltzTraP2 interpolated the bands from 105 k-points that symmetry leaves distinct, and misses further points near the edges by about 3 meV. The crystal's lattice planes lie up to 13.0 Å apart, so each k-point near a band edge was put on a line of 12 across the zone, at right angles to those planes. As a check, the sums were repeated with lines of half as many, and with a Fourier series that is smoother from one line to the next, each time with other random shifts. That changes the given tables of Seebeck coefficients and conductivities by 5% or less, with a coefficient's size taken as at least 86 μV/K and at most 500. Any that it changes by over 5%, or doesn't give, is null, as is an axis's coefficient wherever its conductivity is. So is any mass or power factor that rests on one, or itself changes by over 10%, or whose best doping isn't settled.", "The undoped crystal's own electrons and holes change the coefficient by 10 μV/K or more up to 10¹⁸ per cm³ at 900 K, and the second set's often at heavier doping and lower temperature too. Those values hang on the gap, and on giving electrons and holes the same relaxation time.", "The undoped values hang on the gap, and the coefficient above all on the assumption that electrons and holes have the same relaxation time. At 600 K they hold only for a perfect crystal, since a real one's defects can outnumber so few carriers. At 300 K so few carriers cross the gap that they aren't given.", "The highest power factor is sought among the dopings of 10¹⁷ to 10²¹ per cm³ that give the coefficient the carriers' own sign, and leave the Fermi level within 0.5 eV of the gap. At 900 K it is still rising at one of those limits.", "The remaining notes are on the crystal's structure and ground state.", "At its size, the gap in r²SCAN is typically 20 to 40% too narrow, by our tests, and can be under half the real one."]}, "run_times": {"this_property": ["r²SCAN+SOC single point with band energies, 5 runs (24 atoms, 75 k-points): from 15 s (bands at 4 k-points) to 69 s (bands at 33 k-points) on 16 vCPUs (AMD EPYC), summing to 2.9 min.", "Gaussian-process model of a hybrid's correction to the bands, 3 runs: 1 to 2 s each on 4 vCPUs (AMD EPYC), summing to 4 s.", "HSE06+SOC single point with band energies, 5 runs (24 atoms, 18 k-points, bands at 6 k-points, light settings): 2.2 to 3.0 min each on 32 vCPUs (AMD EPYC), summing to 13 min.", "r²SCAN+SOC single point with band energies (24 atoms, 75 k-points, bands at 71 k-points): 64 s on 16 vCPUs (AMD EPYC).", "BoltzTraP2, band interpolation and Boltzmann transport, 3 runs (24 atoms, 22 bands): from 12 s to 16 s (both of those: 105 irreducible k-points) on 4 vCPUs (AMD EPYC), summing to 43 s.", "Together these used 8.2 vCPU-hours."]}}